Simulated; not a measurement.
{"formula": "Cs3CrF7", "space_group": "Pbam", "property": "band gap", "method": {"name": "HSE06, without phonons or spin–orbit coupling", "program": "dft", "known_error": "In our tests on 44 magnetic insulators of 3d metals, HSE06 missed the measured gap, mostly an edge of absorption, by 0.7 eV on average, and was usually too wide."}, "notes": ["Excitations within a partly filled d shell can absorb light far below this gap.", "The remaining notes are on the crystal's structure and ground state.", "r²SCAN+U can choose the wrong magnetic order, or give one to a crystal that really has none.", "With a U, an order of the d orbitals can distort a crystal far more than it really does."], "caution": "The crystal's structure or ground state is in some doubt; see the notes after the results.", "structure": {"cell": {"a": 8.31, "b": 8.39, "c": 6.26}, "sites": [["Cs", "2a", 0, 0, 0], ["Cs", "4h", 0.1902, 0.3091, 0.5], ["Cr", "2c", 0, 0.5, 0], ["F", "2b", 0, 0, 0.5], ["F", "4g", 0.1528, 0.3431, 0], ["F", "8i", 0.1112, 0.6066, 0.208]], "relaxed_in": "r²SCAN+U (U = 1 eV on Cr)", "starting_structure": "a measured one from the Crystallography Open Database"}, "values": {"band_gap_eV": 2.6, "gap_type": "direct", "valence_top_at": "Γ", "conduction_bottom_at": "Γ", "least_direct_gap_eV": 2.6, "sizes_of_the_largest_moments_within_atomic_spheres_μB": {"Cr": 1.64}}, "ground_state": {"method": "r²SCAN+U", "program": "dft", "energy_above_hull_meV_per_atom": 0, "band_gap_eV": 0.98, "magnetic_order": "ferromagnetic", "kind_of_order_is_decided_in_this_method": false}, "notes_on_the_results": {"notes": ["Both edges belong to the majority spin.", "The remaining notes are on the crystal's structure and ground state.", "The crystal's structure is within 0.1 Å of space group P4/mbm.", "The crystal's relaxation began in space group P4/mbm with 22 atoms in the primitive cell, and didn't keep that symmetry.", "The magnetic order is undecided, since the lowest states are too close to rank with confidence."]}, "run_times": {"this_property": ["HSE06 single point (22 atoms, 16 k-points, spin-polarised): 64 s on 16 vCPUs (AMD EPYC)."]}}